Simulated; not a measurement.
{"property": "adsorption energy", "adsorbate": "MeOH", "adsorbate_name": "methanol", "adsorbate_formula": "CH4O", "surface": "bare monoclinic WO₃(001)", "series": ["Adsorption of water and the alcohols, ROH, on bare monoclinic WO₃(001), changing the group R", "Adsorption of MeOH on bare oxides, changing the oxide"], "definition": "The energy of the slab with one adsorbate, less those of the relaxed clean slab and the free adsorbate, so that a negative one means binding. It has no zero-point, thermal or spin–orbit term.", "method": "Plane-wave PAW DFT, with a dipole correction and Gaussian smearing of 0.01 eV, extrapolated to none. r²SCAN+rVV10 relaxed the slabs at a cutoff of 570 eV with a shifted 2×2 mesh. rev-vdW-DF2, RPBE-D3, HSE06-D3 and ωB97M-V are self-consistent single points on those structures, at 510 eV (570 for ωB97M-V). D3 is the dftd3 library's, with zero damping for RPBE and Becke–Johnson damping for HSE06. The free adsorbate is in a box, at Γ. The DFT code's cutoffs are the middle of a smooth edge, and its single points have its search for lower electronic states. The slab's runs have no spin, and that with the adsorbate was tested for a magnetic state.", "slab": "The slab was cut from the bulk crystal, with 4 layers of octahedra, of which the lowest 2 are held. Half of the outer W keep their upright O. Its back is bare and relaxed. Its cell has 96 O and 32 W, and one adsorbate on one side, which is 0.92 per nm².", "search": "The learned potential PET-MAD with D3 proposed poses from 80 starts and 48 further moves. DFT took a few steps in 10 trials, and went on to relax 4. The search was for the whole molecule, and didn't look for its reactions, whose products may lie much lower. Starts were put in contact, so a barrier may lie between the gas and a structure here.", "known_errors": "Against 25 measured energies of small molecules on bare MgO, TiO₂ and ZnO, r²SCAN+rVV10 passed our check. It missed them by 0.12 eV on average (20% of their mean), always binding too strongly, and changes between like cases by 0.08 eV (23%). The other methods' errors in the energies were 9% in rev-vdW-DF2, 17% in RPBE-D3, 24% in HSE06-D3 and 19% in ωB97M-V. In 76 adsorptions of molecules on silicon and, less often, its oxide and nitride, mostly weak ones, the mean differences from our values corrected to CCSD(T) were 8% (0.05 eV) for r²SCAN+rVV10, 10% for rev-vdW-DF2, 12% for ωB97M-V, 15% for RPBE-D3 and 17% for HSE06-D3. In 70 random cases, two searches that were at least as thorough as this one differed by over 0.05 eV in five (by up to 1.2 eV, or about 50%), and in a sixth only one of them found a minimum with the molecule whole. So a lower structure is missed in a few per cent or more. In 25 cases, 1.3 to 2 times the area moved the energy by 0.02 eV on average (1%), and 0.19 at most. In 27 cases on nine crystalline faces, a slab half as thick again moved it by 0.01 eV on average (1%) and 0.08 at most, but on rutile TiO₂(110) the thickness moved it by up to 0.3 eV (12%).", "notes": ["The crystal's relaxed lattice is up to 2.5% from the measured one (Acta Cryst. B 25, 1420), and the slab's W planes lie 3 to 4% further apart than in that relaxed crystal."], "adsorption_energy_eV": {"r²SCAN+rVV10": -1.37, "rev-vdW-DF2": -1.19, "RPBE-D3": -0.88, "HSE06-D3": -1.11, "ωB97M-V": -1.34}, "agreement": "The 5 functionals agree on the sign. They span 0.49 eV, or 36% of r²SCAN+rVV10's value.", "log10_of_the_desorption_rate_per_s": {"about": "Only an estimate, which takes the binding energy for the barrier. Its prefactor of 1e15 per second is assumed, and could be off by two or three powers of ten. Each 0.1 eV of error in the energy is about another, and r²SCAN+rVV10 mostly binds too strongly, so the true rate is probably higher, and may lie outside the range. A reaction may come first.", "150 °C": {"r²SCAN+rVV10": -1, "range_over_the_functionals": [-1, 5]}, "300 °C": {"r²SCAN+rVV10": 3, "range_over_the_functionals": [3, 7]}}, "in_r²SCAN+rVV10": {"geometry": {"about": "A bond here is a distance within 0.4 Å of the sum of two covalent radii, or 0.3 Å with H.", "binding": "Its O is bonded to 1 W of the surface. It donates 1 hydrogen bond.", "bonds_to_the_surface": {"adsorbate O (which had bonds to 1 C and 1 H) to surface W (which had bonds to 5 O)": {"ang": [2.27], "bond_index_ICOBI": [0.27]}}, "hydrogen_bonds_ang": [{"adsorbate O–H···O": 1.85}], "height_of_its_lowest_O_over_the_outermost_O_ang": -0.14, "its_most_changed_bonds_free_and_adsorbed_ang": {"C–O": [[1.42, 1.443]], "O–H": [[0.96, 0.977]], "C–H": [[1.095, 1.088], [1.095, 1.091], [1.088, 1.086]]}, "angles_free_and_adsorbed_deg": {"at its bonded O": [[108.1], [110.1]]}, "largest_move_in_the_slab_but_for_H_ang": {"O": 0.22}, "shortest_distance_to_its_periodic_images_ang": 8.13}, "parts_of_the_energy_eV": {"straining_the_slab": 0.26, "straining_the_adsorbate": 0.04, "joining_the_two_in_those_shapes": -1.67}, "rVV10's_term_within_the_whole_eV": -0.26, "bader_charges_e": {"net_on_the_adsorbate's_atoms": 0.08, "at_its_closest_bonds_before_and_after": {"adsorbate O (which had bonds to 1 C and 1 H)": [-1.11, -1.19], "surface W (which had bonds to 5 O)": [3.13, 3.18]}}, "dipole_of_the_free_adsorbate_debye": 1.6, "shift_of_the_vacuum_level_on_adsorption_eV": -0.62, "vibrations": {"about": "Harmonic and unscaled. The slab is fixed. Modes against the surface are rough, and those under 100 cm⁻¹ aren't listed.", "free_per_cm": [3829, 3113, 3035, 2982, 1507, 1494, 1472, 1373, 1172, 1082, 1041, 301], "adsorbed_per_cm": [3492, 3160, 3129, 3040, 1504, 1489, 1469, 1420, 1177, 1139, 1011, 630, 335, 230, 199, 140], "change_of_zero_point_energy_on_adsorption_eV": 0.08}, "structure": {"about": "In Å, from the slab's nearest atom, with z along the outward normal.", "cell_ang": [[10.416, 0.0, 0.0], [-0.042, 10.416, 0.0], [0.0, 0.0, 33.0]], "adsorbate": ["C -2.87 -2.17 1.02", "O -1.94 -2.02 -0.08", "H -2.31 -2.15 1.95", "H -3.62 -1.38 0.99", "H -3.35 -3.14 0.90", "H -1.29 -1.32 0.13"], "nearest_atoms_of_the_slab": ["O 0.00 0.00 0.00", "W -2.47 -2.08 -2.28", "O -1.03 -0.93 -2.33", "O -3.85 -3.29 -1.61", "O -5.35 0.40 0.10", "O -5.03 -5.07 0.08", "O -1.31 -3.59 -2.21", "O -3.64 -0.68 -1.76", "W 0.18 0.46 -1.64", "O -0.23 -4.71 0.06", "W -5.00 -4.74 -1.58", "O -1.36 1.63 -1.72", "W -5.10 0.52 -1.57", "O 1.32 -3.24 -1.64", "W 0.11 -4.68 -1.60", "O 1.60 -0.72 -2.11"]}}, "orbital_levels_from_the_vacuum_eV": {"about": "A thin slab's edges differ from a thick crystal's, and may be those of either face. An empty level within 1.2 eV of the vacuum is left out.", "r²SCAN+rVV10": {"clean_slab_over_the_whole_zone": {"highest_filled": -8.24, "lowest_empty": -6.9}, "free_adsorbate": {"highest_filled": -6.6}, "clean_slab_on_the_mesh": {"highest_filled": -8.37, "lowest_empty": -6.31}, "with_the_adsorbate_on_the_mesh": {"highest_filled": -7.75, "lowest_empty": -5.69, "shares_of_those_on_the_adsorbate": [0.0, 0.0]}}, "HSE06": {"clean_slab_over_the_whole_zone": {"highest_filled": -8.99, "lowest_empty": -6.78}, "free_adsorbate": {"highest_filled": -7.58}, "clean_slab_on_the_mesh": {"highest_filled": -9.12, "lowest_empty": -6.17}, "with_the_adsorbate_on_the_mesh": {"highest_filled": -8.5, "lowest_empty": -5.54, "shares_of_those_on_the_adsorbate": [0.0, 0.0]}}}, "runs_below": "They are those on the slab with its adsorbate, and any that ran out of memory. The references' had like inputs, and are left out with their warnings. The first steps were stopped after six on purpose, which the DFT code can call a failure.", "run_times": ["search for poses with the learned potential PET-MAD-S 1.6.0 and D3 (134 atoms): 1,498 s on 16 vCPUs (Intel Xeon).", "r²SCAN+rVV10 first steps from several poses in the DFT code, 3 runs (134 atoms): 686 to 1,767 s each on 8 vCPUs (Intel Xeon).", "r²SCAN+rVV10 relaxation, 4 runs (134 atoms): 269 to 869 s each on 8 vCPUs (AMD EPYC, Intel Xeon).", "r²SCAN+rVV10 forces at displaced structures, for vibrations, in the DFT code (134 atoms): 6,278 s on 8 vCPUs (Intel Xeon).", "r²SCAN+rVV10 single point, 2 runs (134 atoms): 449 to 532 s each on 16 vCPUs (AMD EPYC, Intel Xeon).", "rev-vdW-DF2 and RPBE single points (134 atoms): 116 s on 8 vCPUs (AMD EPYC).", "HSE06 single point (134 atoms): 949 s on 16 vCPUs (AMD EPYC).", "run in the DFT code that needed more memory: 3,552 s on 16 vCPUs (Intel Xeon).", "ωB97M-V single point (134 atoms): 5,156 s on 32 vCPUs (Intel Xeon)."]}